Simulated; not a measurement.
{"formula": "Ag3Ni3TeO8", "space_group": "C2/m", "property": "magnetic ground state among collinear orders", "method": {"name": "r²SCAN+U (U = 2.4 eV on Ni)", "program": "dft", "known_error": "On oxides and halides with a U in our tests, it told rightly whether a magnet has a net moment or is an antiferromagnet in 158 of 184, missed measured ordered moments by 0.3 μB on average, and gave an order to 10 of 11 that really have none. Its competing phases and elements may have used any of our builds. Put on one zero, their energies agreed within 0.13 meV per atom in nine of ten, but about one magnetic run in fifty ended in another state."}, "notes": ["The moments are spins alone, and a site's is that within a sphere whose radius is about 0.4 of its atom's shortest bond.", "A label such as Ag1 counts that element's sites, in the structure's order.", "The values with spin–orbit coupling rest on a further run, with no atom moved and the spins started along c. All the others leave it out.", "The polarisation is averaged over about 0.1 eV.", "Moments that are too large can reverse the polarisation's sign, as they do in iron."], "caution": "Some of these results are doubtful; see the notes after them.", "structure": {"cell": {"a": 10.393, "b": 6.054, "c": 7.296, "beta": 121.8}, "sites": [["Ag", "2a", 0, 0, 0], ["Ag", "4e", 0.25, 0.25, 0], ["Ni", "2c", 0, 0, 0.5], ["Ni", "4f", 0.25, 0.25, 0.5], ["Te", "2d", 0, 0.5, 0.5], ["O", "4i", 0.1098, 0, 0.3374], ["O", "4i", 0.406, 0, 0.6648], ["O", "8j", 0.1409, 0.2612, 0.6672]], "relaxed_in": "r²SCAN+U (U = 2.4 eV on Ni)", "starting_structure": "a calculated one from the Alexandria database"}, "values": {"magnetic_order": "ferrimagnetic", "kind_of_order_is_decided_in_this_method": false, "net_moment_μB_per_formula_unit": 1.32, "magnetisation_T": 0.079, "site_moments_μB": {"Ag1": -0.03, "Ni1": -1.66, "Ni2": 1.54, "O1": -0.1, "O2": 0.05}, "spin_polarisation_at_fermi_level_percent": 37, "with_spin_orbit": {"sizes_of_spin_moments_μB": {"Ni": {"from": 1.53, "to": 1.66}}, "net_spin_moment_μB_per_formula_unit": 1.27}, "without_it_on_the_same_k_points": {"sizes_of_spin_moments_μB": {"Ni": {"from": 1.53, "to": 1.66}}, "net_spin_moment_μB_per_formula_unit": 1.26}, "list_of_orders": [{"order": "the ground state's order (spins opposed in all of the Ni1–Ni2 pairs at 3.01 Å and none of the Ni2–Ni2 pairs at 6.36 Å)", "energy_meV_per_magnetic_atom": -3.8}, {"order": "parallel spins", "energy_meV_per_magnetic_atom": 0}, {"order": "spins opposed in all of the Ni1–Ni2 pairs at 3.01 Å and all of the Ni2–Ni2 pairs at 6.36 Å", "energy_meV_per_magnetic_atom": 3.7}]}, "ground_state": {"method": "r²SCAN+U", "program": "dft", "energy_above_hull_meV_per_atom": 24}, "notes_on_the_results": {"notes": ["By their coarse meshes of k-points, the list's energies can be several meV off.", "The magnetic order is undecided, since the lowest states are too close to rank with confidence. One of them has a net moment of 5.0 μB per formula unit, and the values are for another. Spins are opposed in all of the Ni1–Ni2 pairs at 3.01 Å and in none of the Ni2–Ni2 pairs at 3.03 Å.", "This is the lowest state found from 13 collinear starts. The list's distances and energies, per Ni, are from rougher runs with fewer k-points, on the structure relaxed from parallel spins. With the two compared states relaxed and with the full k-points, this state lies 3.9 meV per Ni below parallel spins. The list leaves out further states, from +9.1 up.", "The electrons with a U may settle in several states, and this is the lowest that a search found in this cell.", "The ground state's Fermi level lies about 0.4 eV below a gap of about 1.0 eV, with 1 hole between them for every 15 atoms. It isn't a half-metal: the minority spin has a gap of 1.13 eV, but the Fermi level lies 0.27 eV below it.", "The crystal comes out as a metal with its U, which suits insulators: a U favours moments, and an order of charges or orbitals that would open a gap can be missed."]}}